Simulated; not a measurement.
{"formula": "La12Ni5Ga", "space_group": "Immm", "property": "relaxed structure and formation energy", "method": {"name": "r²SCAN", "program": "dft", "known_error": "On alloys and other crystals with few anions or none in our tests, it missed measured formation enthalpies by 0.05 eV per atom and volumes by 1.5% on average. Its competing phases and elements may have used any of our builds. Put on one zero, their energies agreed within 0.13 meV per atom in nine of ten, but about one magnetic run in fifty ended in another state."}, "notes": ["A learned potential took the relaxation's first steps, and DFT finished it. No distortion of lower symmetry was looked for, except any that an order of spins or orbitals brings, so the crystal may be unstable against one.", "The hull is built from a list of measured and predicted phases of these elements, in the same method. Most of those were relaxed by a learned potential and then loosely by DFT, which in a few left the potential's cell as it was.", "In our tests the cohesive energies of 22 transition metals missed by 0.4 eV per atom on average, and a compound carries its elements' errors in proportion.", "The states at the Fermi level are averaged over about 0.1 eV.", "A label such as La1 counts that element's sites, in the structure's order.", "The formation energy is relative to double hcp La, ferromagnetic fcc Ni and α-Ga.", "Our list of phases has no other structure of this formula, so none was compared."], "structure": {"cell": {"a": 9.666, "b": 10.056, "c": 10.511}, "sites": [["La", "8l", 0, 0.1858, 0.199], ["La", "8m", 0.3074, 0, 0.3295], ["La", "8n", 0.3091, 0.1783, 0], ["Ni", "2a", 0, 0, 0], ["Ni", "4g", 0, 0.3662, 0], ["Ni", "4j", 0.5, 0, 0.129], ["Ga", "2c", 0.5, 0.5, 0]], "relaxed_in": "r²SCAN", "before_relaxation": {"source": "a calculated one from the Alexandria database", "space_group": "Immm", "cell": {"a": 9.66, "b": 10.068, "c": 10.515}, "sites": [["La", "8l", 0, 0.1849, 0.2051], ["La", "8m", 0.3077, 0, 0.3289], ["La", "8n", 0.3045, 0.179, 0], ["Ni", "2a", 0, 0, 0], ["Ni", "4g", 0, 0.3638, 0], ["Ni", "4j", 0.5, 0, 0.1273], ["Ga", "2c", 0.5, 0.5, 0]]}}, "values": {"formation_energy_eV_per_atom": -0.253, "energy_above_hull_meV_per_atom": 8, "cohesive_energy_eV_per_atom": 4.32, "band_gap_eV": 0.0, "states_at_fermi_level_per_eV_per_atom": 0.87, "unenhanced_sommerfeld_coefficient_mJ_per_K2_per_mol_of_atoms": 2.05, "density_g_per_cm3": 6.6, "volume_Å3_per_atom": 28.38, "magnetic_order": "none", "dimensions_of_bonding": 3, "is_polar": false, "nearest_neighbours_Å": {"Ni–Ni": 2.69, "La–Ni": 2.77, "La–Ga": 3.47}, "neighbours": {"La1": "2 Ni at 2.77 and 2.80 Å (83° apart), 9 La at 3.65 to 3.91 Å and 1 Ga at 3.67 Å [1 more Ni at 3.64 Å]", "La2": "3 Ni (1 at 2.81 and 2 at 2.91 Å), 1 Ga at 3.47 Å and 10 La at 3.58 to 3.90 Å", "La3": "4 Ni (2 at 2.91, 1 at 3.48 and 1 at 3.54 Å, the nearest two 56° apart), 10 La at 3.59 to 3.91 Å and 1 Ga at 3.72 Å", "Ni1": "8 La (4 at 2.80 and 4 at 3.48 Å)", "Ni2": "1 Ni at 2.69 Å and 8 La (2 at 2.77, 4 at 2.91 and 2 at 3.54 Å)", "Ni3": "1 Ni at 2.71 Å and 6 La (2 at 2.81 and 4 at 2.91 Å)", "Ga": "12 La (4 at 3.47, 4 at 3.67 and 4 at 3.72 Å) [icosahedron]"}, "lowest_mixture_of_other_formulas": [{"formula": "La7Ni3", "space_group": "P6_3mc", "share_of_atoms": 0.522, "formation_energy_eV_per_atom": -0.2, "structure_is_from": "the Materials Project"}, {"formula": "La12Ni6Ga", "space_group": "Im-3", "share_of_atoms": 0.384, "formation_energy_eV_per_atom": -0.27, "structure_is_from": "Alexandria"}, {"formula": "La5Ga3", "space_group": "P4/ncc", "share_of_atoms": 0.094, "formation_energy_eV_per_atom": -0.557, "structure_is_from": "the Materials Project"}], "energy_above_that_mixture_meV_per_atom": 8}, "notes_on_the_results": {"notes": ["The relaxed crystal is itself among the listed phases, one from Alexandria.", "No lower state came from starting with parallel or opposed spins."]}, "run_times": {"relaxation_and_ground_state": ["The learned potential PET-OMat, first guess at the structure, which DFT may not use (18 atoms): 11 s on 4 vCPUs (AMD EPYC).", "r²SCAN single point, 2 runs (18 atoms): 33 s (72 k-points, light settings) and 52 s (3×3×3 k-mesh, spin-polarised) on 4 vCPUs (Intel Xeon).", "r²SCAN single point, 19 runs (18 atoms): from 17 s to 1.9 min (both of those: 72 k-points, spin-polarised, light settings) on 16 vCPUs (Intel Xeon), summing to 11 min.", "r²SCAN relaxation (18 atoms, 96 k-points, 5 steps): 24 s on 16 vCPUs (Intel Xeon).", "r²SCAN single point with band energies (18 atoms, 96 k-points, bands at 107 k-points): 89 s on 16 vCPUs (Intel Xeon).", "Together these used 3.6 vCPU-hours."]}}